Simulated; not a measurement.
{"material": "amorphous Mg₀.₆Si₀.₄O₁.₀₂N₀.₂₅ on SiGe", "family": "amorphous insulators on silicon, germanium and other cubic channels", "design": {"channel": "SiGe", "host": "Mg", "guest": "Si", "share": 0.4, "nitrogen": 0.2}, "what": "one periodic stack of amorphous Mg₀.₆Si₀.₄O₁.₀₂N₀.₂₅ and SiGe(001), with two interfaces", "formula": "Mg39Ge44N20O77Si70", "method": "A stack is periodic, with two abrupt interfaces on SiGe(001), and has no native oxide, interlayer, hydrogen or fixed charge. The insulator has just enough extra anions to take the electrons of the faces' cut bonds. The channel is an unstrained, ordered cell of eight atoms, and not a random alloy. The insulator was melted and quenched between the faces by the learned potential PET-MAD, with every mass set to 25 u, under restraints that keep the channel whole, its back bonds free of anions, the anions apart and the film unpolarised. Then r²SCAN relaxed it for up to about eight steps at one k-point, with the channel's inner planes held, and lined up the two sides by the potentials at their atoms. The insulator's edges are medians over 6 cells of the glass alone, which PET-MAD quenched and r²SCAN relaxed. They are from PBE0 with 1/ε∞ of exact exchange, in one snapshot of PET-MAD's zero-point and 300 K vibrations. The channel's edges are HSE06's at r²SCAN's lattice, with the valence edge raised as spin–orbit coupling raises r²SCAN's. The code is our DFT code, but for the channel's lattice and spin–orbit shift and the glass's ε∞, which are VASP's.", "check_against_measurements": {"summary": "This method failed its check, against internal photoemission from one group on 12 channels and photoemission from seven groups on silicon. Between channels, a change in the insulator's conduction edge over the channel's valence edge was 0.68 eV off (root mean square), where 0.5 was allowed and predicting no change gives 0.70. A change of insulator was 0.69 eV off for electrons, against 0.64, and 0.87 for holes, against 0.92. Without silica, both were about twice as far off as predicting no change. Against internal photoemission, the conduction edges of insulators other than silica lay 0.5 eV too low on silicon, on average, and 0.5 eV too high on germanium. Barriers for holes were 0.7 eV too high on average, and Al₂O₃'s and HfO₂'s on silicon 0.9 to 2.3 eV too high. Nine of the alloy channels weren't compared, SiGe among them. The channel's gap, which the barrier for electrons subtracts, is unchecked, as are the density, the permittivity and the bonds.", "properties": {}}, "caveats": ["The potential feels no long-range field, and it sets where the ions near the interface end up, and so the interface's dipole. Melting eight pairs again in r²SCAN moved their mean barriers by up to 0.7 eV, and the standard errors leave that out.", "A stack has a gap if r²SCAN gives it over 0.3 eV at its one k-point. The others are averaged in, and the mean is unsound if they are the majority.", "By our own rule, a cell is partly crystallised if its cations' strongest Bragg peak is over half a perfect crystal's. Glassy ones have 0.15 to 0.4 of it, and some lie between.", "The hybrid's gaps of these glasses can miss those of real films by about 2 eV either way. Silica's is 9.9 eV against a measured 8.9 (Afanas'ev and Stesmans, 2000)."], "this_stack": {"electron_barrier_ev": null, "hole_barrier_ev": null, "r2scan_gap_at_one_k_point_ev": 0.149}, "mean_of_all_stacks": {"electron_barrier_ev": null, "hole_barrier_ev": null, "percent_with_a_gap": 30.0}, "partly_crystallised": false, "strongest_bragg_peak_of_the_cations": 0.213, "mean_atom_of_the_channel_faces": {"bonds_to_insulator_anions": 1.938, "bonds_to_insulator_cations": 0.375, "bonds_along_the_face": 0.0, "share_with_under_four_bonds": 0.062}, "largest_force_left_ev_angstrom": 0.237, "quench_ps": 14.1, "structure_from_learned_potential": {"lattice_angstrom": [[11.106, 0.0, 0.0], [0.0, 11.106, 0.0], [0.0, 0.0, 31.893]], "sites_fractional": [["Si", 0.0006, 0.0021, 0.4307], ["Ge", 0.2229, 0.2081, 0.4374], ["Si", 0.9908, 0.511, 0.44], ["Ge", 0.2889, 0.8013, 0.4322], ["Si", 0.505, 0.9967, 0.4373], ["Ge", 0.785, 0.2835, 0.4365], ["Si", 0.5327, 0.5445, 0.4446], ["Ge", 0.7361, 0.7523, 0.4343], ["Si", 0.1223, 0.381, 0.3989], ["Ge", 0.3877, 0.1285, 0.3936], ["Si", 0.1228, 0.8777, 0.389], ["Ge", 0.387, 0.6313, 0.3961], ["Si", 0.6245, 0.3896, 0.3988], ["Ge", 0.882, 0.1348, 0.3897], ["Si", 0.6245, 0.8864, 0.3901], ["Ge", 0.8792, 0.6307, 0.3919], ["Si", 0.0114, 0.2576, 0.3489], ["Ge", 0.2538, 0.0064, 0.3484], ["Si", 0.0043, 0.7495, 0.3476], ["Ge", 0.2506, 0.5022, 0.3528], ["Si", 0.508, 0.2594, 0.3513], ["Ge", 0.7513, 0.0077, 0.3478], ["Si", 0.5064, 0.7527, 0.3486], ["Ge", 0.7462, 0.5033, 0.3497], ["Si", 0.1223, 0.125, 0.3047], ["Ge", 0.3778, 0.375, 0.3047], ["Si", 0.1223, 0.625, 0.3047], ["Ge", 0.3778, 0.875, 0.3047], ["Si", 0.6223, 0.125, 0.3047], ["Ge", 0.8778, 0.375, 0.3047], ["Si", 0.6223, 0.625, 0.3047], ["Ge", 0.8778, 0.875, 0.3047], ["Si", 0.0027, 0.0, 0.2612], ["Ge", 0.2472, 0.25, 0.2612], ["Si", 0.0027, 0.5, 0.2612], ["Ge", 0.2472, 0.75, 0.2612], ["Si", 0.5027, 0.0, 0.2612], ["Ge", 0.7472, 0.25, 0.2612], ["Si", 0.5027, 0.5, 0.2612], ["Ge", 0.7472, 0.75, 0.2612], ["Si", 0.1223, 0.375, 0.2176], ["Ge", 0.3778, 0.125, 0.2176], ["Si", 0.1223, 0.875, 0.2176], ["Ge", 0.3778, 0.625, 0.2176], ["Si", 0.6223, 0.375, 0.2176], ["Ge", 0.8778, 0.125, 0.2176], ["Si", 0.6223, 0.875, 0.2176], ["Ge", 0.8778, 0.625, 0.2176], ["Si", 0.0027, 0.25, 0.1741], ["Ge", 0.2472, 0.0, 0.1741], ["Si", 0.0027, 0.75, 0.1741], ["Ge", 0.2472, 0.5, 0.1741], ["Si", 0.5027, 0.25, 0.1741], ["Ge", 0.7472, 0.0, 0.1741], ["Si", 0.5027, 0.75, 0.1741], ["Ge", 0.7472, 0.5, 0.1741], ["Si", 0.1223, 0.125, 0.1306], ["Ge", 0.3778, 0.375, 0.1306], ["Si", 0.1223, 0.625, 0.1306], ["Ge", 0.3778, 0.875, 0.1306], ["Si", 0.6223, 0.125, 0.1306], ["Ge", 0.8778, 0.375, 0.1306], ["Si", 0.6223, 0.625, 0.1306], ["Ge", 0.8778, 0.875, 0.1306], ["Si", 0.0025, 0.0009, 0.0866], ["Ge", 0.2567, 0.2462, 0.0854], ["Si", 0.0088, 0.4999, 0.086], ["Ge", 0.2452, 0.7487, 0.0856], ["Si", 0.5019, 0.0006, 0.0847], ["Ge", 0.7526, 0.2463, 0.0896], ["Si", 0.5046, 0.4943, 0.0872], ["Ge", 0.7454, 0.7506, 0.0898], ["Si", 0.1409, 0.3792, 0.0424], ["Ge", 0.3868, 0.1262, 0.0362], ["Si", 0.117, 0.8742, 0.0418], ["Ge", 0.3856, 0.6254, 0.0445], ["Si", 0.6263, 0.3601, 0.0466], ["Ge", 0.886, 0.1378, 0.0438], ["Si", 0.6228, 0.8678, 0.044], ["Ge", 0.8796, 0.6344, 0.0478], ["Si", 0.0323, 0.2464, 0.0007], ["Ge", 0.2337, 0.0078, 0.9965], ["Si", 0.9589, 0.7817, 0.9995], ["Ge", 0.2699, 0.5068, 0.9939], ["Si", 0.5548, 0.2142, 0.9965], ["Ge", 0.7511, 0.0032, 0.0058], ["Si", 0.5215, 0.7263, 0.0002], ["Ge", 0.7371, 0.5114, 0.0099], ["N", 0.11, 0.0908, 0.451], ["Si", 0.2691, 0.667, 0.7184], ["O", 0.2629, 0.7779, 0.8803], ["Mg", 0.787, 0.1781, 0.8472], ["O", 0.7099, 0.692, 0.9088], ["Si", 0.8722, 0.6562, 0.808], ["O", 0.1091, 0.9735, 0.8326], ["N", 0.8877, 0.0726, 0.6425], ["O", 0.2671, 0.1741, 0.4927], ["O", 0.8567, 0.3114, 0.6546], ["O", 0.3134, 0.1266, 0.8536], ["O", 0.7636, 0.4348, 0.726], ["N", 0.8622, 0.4883, 0.5629], ["O", 0.136, 0.994, 0.6973], ["Mg", 0.0014, 0.9396, 0.6604], ["O", 0.5395, 0.7435, 0.6383], ["Mg", 0.5696, 0.9908, 0.7369], ["Mg", 0.1751, 0.8467, 0.578], ["O", 0.4942, 0.7258, 0.8691], ["O", 0.5026, 0.0032, 0.897], ["Si", 0.8959, 0.4937, 0.7218], ["Mg", 0.8681, 0.3644, 0.5184], ["O", 0.7057, 0.5238, 0.6274], ["N", 0.5588, 0.9811, 0.6095], ["Mg", 0.0311, 0.5463, 0.5447], ["O", 0.146, 0.183, 0.7562], ["Si", 0.4078, 0.0134, 0.6026], ["Mg", 0.4734, 0.0539, 0.8246], ["Si", 0.6461, 0.159, 0.5092], ["O", 0.0859, 0.5371, 0.6125], ["Si", 0.0948, 0.2629, 0.5564], ["O", 0.1966, 0.3184, 0.8855], ["N", 0.7767, 0.2229, 0.4883], ["Si", 0.9311, 0.4381, 0.8549], ["N", 0.7876, 0.4802, 0.9551], ["O", 0.0097, 0.1068, 0.8963], ["Si", 0.6644, 0.1931, 0.7734], ["Mg", 0.8402, 0.8112, 0.9192], ["Mg", 0.5986, 0.609, 0.668], ["O", 0.34, 0.9301, 0.8136], ["Mg", 0.9323, 0.4439, 0.6218], ["N", 0.5888, 0.4847, 0.9046], ["O", 0.8727, 0.9168, 0.5633], ["Si", 0.3738, 0.8289, 0.7777], ["Mg", 0.105, 0.798, 0.8498], ["O", 0.7909, 0.2536, 0.7911], ["Mg", 0.1728, 0.3565, 0.7128], ["N", 0.6274, 0.6597, 0.4638], ["O", 0.3973, 0.126, 0.7712], ["O", 0.3308, 0.3296, 0.8133], ["N", 0.6221, 0.6185, 0.9855], ["O", 0.0025, 0.2668, 0.5967], ["O", 0.3173, 0.5521, 0.8624], ["O", 0.1884, 0.6536, 0.6742], ["Si", 0.7769, 0.8165, 0.7008], ["O", 0.0427, 0.6006, 0.4754], ["O", 0.6636, 0.146, 0.7253], ["Mg", 0.7429, 0.0103, 0.5999], ["O", 0.6459, 0.6131, 0.5511], ["O", 0.6966, 0.6985, 0.7114], ["O", 0.232, 0.2692, 0.5725], ["Si", 0.2217, 0.5504, 0.6328], ["O", 0.0009, 0.3322, 0.9612], ["Si", 0.4147, 0.2727, 0.772], ["O", 0.1032, 0.1237, 0.9844], ["O", 0.3567, 0.4483, 0.9484], ["Si", 0.1629, 0.0604, 0.5018], ["O", 0.0191, 0.4905, 0.8921], ["Si", 0.4758, 0.3983, 0.923], ["Mg", 0.3788, 0.9052, 0.5188], ["Si", 0.6738, 0.5733, 0.9364], ["O", 0.0525, 0.3689, 0.5256], ["N", 0.7594, 0.7507, 0.8132], ["Mg", 0.9668, 0.5242, 0.9493], ["Mg", 0.249, 0.2487, 0.6343], ["N", 0.1869, 0.9162, 0.5154], ["O", 0.4312, 0.3061, 0.8874], ["O", 0.0319, 0.8202, 0.6167], ["Mg", 0.3092, 0.9731, 0.8867], ["O", 0.9397, 0.9313, 0.4706], ["Mg", 0.8038, 0.0717, 0.6997], ["Mg", 0.7038, 0.3841, 0.6684], ["N", 0.0901, 0.2227, 0.6728], ["O", 0.9443, 0.1166, 0.7329], ["O", 0.6837, 0.1712, 0.8961], ["Si", 0.9298, 0.7943, 0.5792], ["Mg", 0.233, 0.0693, 0.7959], ["Mg", 0.8765, 0.0421, 0.5198], ["O", 0.8647, 0.3224, 0.8774], ["Si", 0.9568, 0.2071, 0.6432], ["Si", 0.3996, 0.4463, 0.693], ["O", 0.7151, 0.8883, 0.6607], ["O", 0.9236, 0.5464, 0.6767], ["O", 0.4518, 0.7779, 0.9589], ["Mg", 0.7685, 0.9285, 0.7987], ["O", 0.0133, 0.6739, 0.8224], ["Mg", 0.9652, 0.2624, 0.7706], ["Si", 0.7576, 0.5768, 0.5832], ["O", 0.542, 0.2501, 0.5211], ["Mg", 0.2715, 0.762, 0.9437], ["N", 0.2937, 0.8096, 0.7335], ["O", 0.5377, 0.4378, 0.6777], ["Mg", 0.0431, 0.9917, 0.942], ["Si", 0.5541, 0.6466, 0.5141], ["Mg", 0.3811, 0.2188, 0.5388], ["Mg", 0.5657, 0.8239, 0.9109], ["Mg", 0.6357, 0.6241, 0.8504], ["Si", 0.0824, 0.1219, 0.7138], ["Mg", 0.0555, 0.7936, 0.4908], ["O", 0.8735, 0.0311, 0.8335], ["O", 0.4655, 0.7491, 0.5319], ["O", 0.5448, 0.3068, 0.9568], ["N", 0.3195, 0.8873, 0.6117], ["O", 0.7086, 0.9331, 0.9201], ["Mg", 0.3072, 0.9352, 0.6778], ["Si", 0.3129, 0.2715, 0.8602], ["Mg", 0.4198, 0.7397, 0.5949], ["N", 0.56, 0.2951, 0.7852], ["Si", 0.6279, 0.0556, 0.9199], ["O", 0.489, 0.9294, 0.6894], ["Mg", 0.0118, 0.6831, 0.6583], ["O", 0.1851, 0.5967, 0.9571], ["Si", 0.9916, 0.0042, 0.8605], ["O", 0.5655, 0.5664, 0.7949], ["O", 0.826, 0.531, 0.8369], ["O", 0.5879, 0.0591, 0.473], ["Mg", 0.7229, 0.3364, 0.918], ["N", 0.3978, 0.9012, 0.4543], ["O", 0.7176, 0.0829, 0.5446], ["N", 0.2783, 0.4275, 0.6595], ["O", 0.0623, 0.128, 0.534], ["N", 0.6343, 0.0942, 0.9746], ["O", 0.9821, 0.8811, 0.8903], ["O", 0.8885, 0.9081, 0.9801], ["O", 0.2136, 0.5732, 0.7536], ["O", 0.4797, 0.5278, 0.4929], ["O", 0.0135, 0.39, 0.8172], ["Si", 0.5665, 0.8845, 0.6491], ["N", 0.3583, 0.3656, 0.7356], ["Mg", 0.6677, 0.435, 0.7775], ["O", 0.3041, 0.6148, 0.5992], ["O", 0.6437, 0.0672, 0.8026], ["O", 0.3932, 0.0515, 0.5529], ["Mg", 0.3801, 0.5201, 0.7848], ["O", 0.9041, 0.5947, 0.7611], ["O", 0.828, 0.7051, 0.5982], ["Mg", 0.035, 0.276, 0.9038], ["O", 0.8872, 0.4132, 0.4559], ["O", 0.3515, 0.7013, 0.805], ["Mg", 0.2049, 0.4902, 0.9022], ["O", 0.3549, 0.1135, 0.6359], ["O", 0.9574, 0.7048, 0.9563], ["O", 0.752, 0.9198, 0.7372], ["Si", 0.3606, 0.6878, 0.856], ["Mg", 0.0707, 0.5305, 0.7825], ["O", 0.0103, 0.4084, 0.7363], ["O", 0.9183, 0.8057, 0.6914], ["O", 0.0207, 0.7287, 0.5459], ["N", 0.2243, 0.9405, 0.9454], ["O", 0.3999, 0.5947, 0.7085], ["Mg", 0.6264, 0.7143, 0.7678], ["O", 0.5184, 0.8521, 0.7727]]}, "structure_after_r2scan": {"lattice_angstrom": [[11.106, 0.0, 0.0], [0.0, 11.106, 0.0], [0.0, 0.0, 31.893]], "sites_fractional": [["Si", 0.9886, 0.996, 0.4271], ["Ge", 0.2154, 0.2045, 0.4324], ["Si", 0.9815, 0.4987, 0.4391], ["Ge", 0.2653, 0.8337, 0.4405], ["Si", 0.501, 0.9946, 0.4348], ["Ge", 0.7734, 0.2777, 0.4361], ["Si", 0.5159, 0.5356, 0.4388], ["Ge", 0.7161, 0.7335, 0.4265], ["Si", 0.1177, 0.3783, 0.3975], ["Ge", 0.3835, 0.1273, 0.3913], ["Si", 0.117, 0.8794, 0.3864], ["Ge", 0.3633, 0.6419, 0.4002], ["Si", 0.6168, 0.3838, 0.3971], ["Ge", 0.8706, 0.1339, 0.3891], ["Si", 0.6176, 0.8842, 0.3875], ["Ge", 0.8793, 0.6262, 0.3912], ["Si", 0.0059, 0.2531, 0.3487], ["Ge", 0.2509, 0.0045, 0.3467], ["Si", 0.0022, 0.7471, 0.3465], ["Ge", 0.2478, 0.5031, 0.3524], ["Si", 0.5048, 0.2558, 0.3493], ["Ge", 0.7482, 0.0033, 0.3463], ["Si", 0.4954, 0.7455, 0.3494], ["Ge", 0.7422, 0.4991, 0.3491], ["Si", 0.1223, 0.125, 0.3047], ["Ge", 0.3778, 0.375, 0.3047], ["Si", 0.1223, 0.625, 0.3047], ["Ge", 0.3778, 0.875, 0.3047], ["Si", 0.6223, 0.125, 0.3047], ["Ge", 0.8778, 0.375, 0.3047], ["Si", 0.6223, 0.625, 0.3047], ["Ge", 0.8778, 0.875, 0.3047], ["Si", 0.0027, 0.0, 0.2612], ["Ge", 0.2472, 0.25, 0.2612], ["Si", 0.0027, 0.5, 0.2612], ["Ge", 0.2472, 0.75, 0.2612], ["Si", 0.5027, 0.0, 0.2612], ["Ge", 0.7472, 0.25, 0.2612], ["Si", 0.5027, 0.5, 0.2612], ["Ge", 0.7472, 0.75, 0.2612], ["Si", 0.1223, 0.375, 0.2176], ["Ge", 0.3778, 0.125, 0.2176], ["Si", 0.1223, 0.875, 0.2176], ["Ge", 0.3778, 0.625, 0.2176], ["Si", 0.6223, 0.375, 0.2176], ["Ge", 0.8778, 0.125, 0.2176], ["Si", 0.6223, 0.875, 0.2176], ["Ge", 0.8778, 0.625, 0.2176], ["Si", 0.0027, 0.25, 0.1741], ["Ge", 0.2472, 0.0, 0.1741], ["Si", 0.0027, 0.75, 0.1741], ["Ge", 0.2472, 0.5, 0.1741], ["Si", 0.5027, 0.25, 0.1741], ["Ge", 0.7472, 0.0, 0.1741], ["Si", 0.5027, 0.75, 0.1741], ["Ge", 0.7472, 0.5, 0.1741], ["Si", 0.1223, 0.125, 0.1306], ["Ge", 0.3778, 0.375, 0.1306], ["Si", 0.1223, 0.625, 0.1306], ["Ge", 0.3778, 0.875, 0.1306], ["Si", 0.6223, 0.125, 0.1306], ["Ge", 0.8778, 0.375, 0.1306], ["Si", 0.6223, 0.625, 0.1306], ["Ge", 0.8778, 0.875, 0.1306], ["Si", 0.0019, 0.0002, 0.0871], ["Ge", 0.2567, 0.2461, 0.0854], ["Si", 0.0085, 0.5002, 0.0858], ["Ge", 0.2447, 0.7468, 0.0856], ["Si", 0.5018, 0.9985, 0.0846], ["Ge", 0.7524, 0.2465, 0.0897], ["Si", 0.5026, 0.4936, 0.0867], ["Ge", 0.7438, 0.75, 0.0893], ["Si", 0.1367, 0.3753, 0.0418], ["Ge", 0.3832, 0.1226, 0.0363], ["Si", 0.1113, 0.8682, 0.0426], ["Ge", 0.3797, 0.6204, 0.0428], ["Si", 0.6257, 0.3593, 0.0462], ["Ge", 0.8851, 0.1353, 0.0442], ["Si", 0.6171, 0.8616, 0.0427], ["Ge", 0.8751, 0.6297, 0.0466], ["Si", 0.0294, 0.2415, 0.0001], ["Ge", 0.2239, 0.0033, 0.999], ["Si", 0.9539, 0.7764, 0.9986], ["Ge", 0.263, 0.4993, 0.9916], ["Si", 0.5531, 0.2111, 0.9977], ["Ge", 0.7513, 0.9977, 0.0085], ["Si", 0.5141, 0.7188, 0.9976], ["Ge", 0.7332, 0.5079, 0.0075], ["N", 0.1038, 0.0846, 0.4443], ["Si", 0.2547, 0.6389, 0.7125], ["O", 0.2479, 0.7572, 0.8774], ["Mg", 0.771, 0.171, 0.8476], ["O", 0.6983, 0.6829, 0.9056], ["Si", 0.8603, 0.652, 0.8047], ["O", 0.0701, 0.9879, 0.8255], ["N", 0.8672, 0.0501, 0.6396], ["O", 0.269, 0.1532, 0.4862], ["O", 0.8425, 0.2909, 0.6457], ["O", 0.3119, 0.1041, 0.853], ["O", 0.7524, 0.4108, 0.7213], ["N", 0.8558, 0.4701, 0.561], ["O", 0.1189, 0.9797, 0.6936], ["Mg", 0.981, 0.9216, 0.6589], ["O", 0.5267, 0.7212, 0.6348], ["Mg", 0.5476, 0.9833, 0.7329], ["Mg", 0.1708, 0.7568, 0.5892], ["O", 0.4827, 0.7194, 0.8637], ["O", 0.4979, 0.994, 0.9073], ["Si", 0.88, 0.477, 0.7197], ["Mg", 0.8624, 0.3437, 0.518], ["O", 0.6878, 0.5034, 0.6236], ["N", 0.5418, 0.9579, 0.6052], ["Mg", 0.0278, 0.5161, 0.543], ["O", 0.1289, 0.1777, 0.7488], ["Si", 0.39, 0.9872, 0.5988], ["Mg", 0.4404, 0.0079, 0.8126], ["Si", 0.6444, 0.1431, 0.5077], ["O", 0.0818, 0.4866, 0.6061], ["Si", 0.0879, 0.229, 0.551], ["O", 0.1907, 0.2987, 0.8839], ["N", 0.7719, 0.2112, 0.4873], ["Si", 0.9219, 0.431, 0.8528], ["N", 0.7825, 0.4754, 0.9525], ["O", 0.99, 0.1012, 0.8959], ["Si", 0.6484, 0.1778, 0.7712], ["Mg", 0.8348, 0.7995, 0.9155], ["Mg", 0.5883, 0.5914, 0.666], ["O", 0.2753, 0.9071, 0.8022], ["Mg", 0.9205, 0.4294, 0.6202], ["N", 0.5793, 0.473, 0.903], ["O", 0.8779, 0.8927, 0.5601], ["Si", 0.3365, 0.8098, 0.7704], ["Mg", 0.119, 0.8137, 0.835], ["O", 0.7796, 0.22, 0.7894], ["Mg", 0.1593, 0.3352, 0.7116], ["N", 0.6176, 0.6441, 0.4597], ["O", 0.3736, 0.1088, 0.7668], ["O", 0.3171, 0.3069, 0.8116], ["N", 0.6151, 0.611, 0.9833], ["O", 0.9838, 0.2198, 0.587], ["O", 0.3152, 0.5348, 0.8568], ["O", 0.168, 0.6173, 0.6694], ["Si", 0.7538, 0.8022, 0.7004], ["O", 0.0313, 0.5861, 0.4758], ["O", 0.6462, 0.1362, 0.7219], ["Mg", 0.7292, 0.9858, 0.5971], ["O", 0.6343, 0.5836, 0.5466], ["O", 0.6743, 0.683, 0.7109], ["O", 0.2224, 0.2435, 0.5689], ["Si", 0.2088, 0.5167, 0.6287], ["O", 0.9954, 0.324, 0.9602], ["Si", 0.4002, 0.2541, 0.7694], ["O", 0.1002, 0.1188, 0.9837], ["O", 0.3462, 0.4371, 0.9456], ["Si", 0.1662, 0.0395, 0.4915], ["O", 0.0159, 0.4747, 0.89], ["Si", 0.4677, 0.3855, 0.9215], ["Mg", 0.3743, 0.8803, 0.5199], ["Si", 0.665, 0.5649, 0.9338], ["O", 0.0456, 0.337, 0.5206], ["N", 0.7397, 0.7389, 0.8088], ["Mg", 0.9646, 0.5191, 0.9471], ["Mg", 0.234, 0.2216, 0.6307], ["N", 0.1906, 0.8842, 0.493], ["O", 0.4235, 0.2899, 0.8866], ["O", 0.0142, 0.7861, 0.6202], ["Mg", 0.3257, 0.0067, 0.904], ["O", 0.9326, 0.9203, 0.4673], ["Mg", 0.7854, 0.0591, 0.6973], ["Mg", 0.6939, 0.3611, 0.6634], ["N", 0.0718, 0.2062, 0.6659], ["O", 0.9282, 0.1026, 0.7283], ["O", 0.677, 0.1616, 0.8984], ["Si", 0.9233, 0.7689, 0.579], ["Mg", 0.201, 0.0649, 0.7908], ["Mg", 0.876, 0.0215, 0.5186], ["O", 0.8521, 0.3171, 0.8749], ["Si", 0.9397, 0.1826, 0.6361], ["Si", 0.3882, 0.4242, 0.6909], ["O", 0.6987, 0.8652, 0.6575], ["O", 0.9063, 0.5302, 0.6739], ["O", 0.4421, 0.7639, 0.956], ["Mg", 0.7476, 0.919, 0.7973], ["O", 0.0035, 0.682, 0.8146], ["Mg", 0.945, 0.2488, 0.7672], ["Si", 0.7454, 0.5545, 0.5796], ["O", 0.5383, 0.2282, 0.5228], ["Mg", 0.2575, 0.7545, 0.9399], ["N", 0.2719, 0.7832, 0.7242], ["O", 0.5359, 0.4193, 0.6851], ["Mg", 0.0375, 0.9846, 0.9399], ["Si", 0.5456, 0.623, 0.5095], ["Mg", 0.3733, 0.1984, 0.5353], ["Mg", 0.5586, 0.8124, 0.9087], ["Mg", 0.6242, 0.6058, 0.8457], ["Si", 0.0637, 0.1095, 0.708], ["Mg", 0.0343, 0.773, 0.491], ["O", 0.8365, 0.0112, 0.8394], ["O", 0.4559, 0.7223, 0.5287], ["O", 0.5342, 0.2973, 0.9568], ["N", 0.308, 0.8573, 0.6042], ["O", 0.7048, 0.9215, 0.9227], ["Mg", 0.2901, 0.9215, 0.673], ["Si", 0.3075, 0.2509, 0.8589], ["Mg", 0.4141, 0.7112, 0.5904], ["N", 0.5449, 0.282, 0.781], ["Si", 0.6282, 0.0464, 0.9241], ["O", 0.4734, 0.9079, 0.6859], ["Mg", 0.9954, 0.6722, 0.6675], ["O", 0.1742, 0.5846, 0.9547], ["Si", 0.9666, 0.9971, 0.8604], ["O", 0.5383, 0.5565, 0.789], ["O", 0.8257, 0.5346, 0.8381], ["O", 0.5921, 0.059, 0.467], ["Mg", 0.7166, 0.3293, 0.9173], ["N", 0.4074, 0.8957, 0.4558], ["O", 0.7133, 0.056, 0.5407], ["N", 0.2795, 0.3993, 0.6534], ["O", 0.0712, 0.0899, 0.528], ["N", 0.6386, 0.0929, 0.9775], ["O", 0.9785, 0.8753, 0.8897], ["O", 0.8858, 0.905, 0.9819], ["O", 0.2002, 0.5505, 0.7491], ["O", 0.4696, 0.508, 0.4874], ["O", 0.9995, 0.3813, 0.814], ["Si", 0.5506, 0.863, 0.6455], ["N", 0.3429, 0.35, 0.7339], ["Mg", 0.6026, 0.4315, 0.7524], ["O", 0.2757, 0.6035, 0.5954], ["O", 0.6134, 0.0487, 0.7972], ["O", 0.3717, 0.0318, 0.5499], ["Mg", 0.3551, 0.4998, 0.7892], ["O", 0.8874, 0.5796, 0.7582], ["O", 0.8088, 0.6874, 0.5921], ["Mg", 0.0242, 0.2695, 0.902], ["O", 0.8753, 0.4049, 0.4544], ["O", 0.3266, 0.6881, 0.8012], ["Mg", 0.2002, 0.4766, 0.8981], ["O", 0.3333, 0.0792, 0.6345], ["O", 0.9495, 0.7008, 0.9551], ["O", 0.7234, 0.9076, 0.735], ["Si", 0.3483, 0.6763, 0.8523], ["Mg", 0.0544, 0.522, 0.7791], ["O", 0.9958, 0.3937, 0.7328], ["O", 0.8973, 0.7942, 0.6944], ["O", 0.0264, 0.7056, 0.5483], ["N", 0.2175, 0.9345, 0.9476], ["O", 0.3843, 0.5743, 0.6998], ["Mg", 0.5985, 0.7113, 0.7669], ["O", 0.4797, 0.8518, 0.7723]]}, "definitions": "The barrier for holes is the channel's valence edge less the insulator's, and that for electrons is the insulator's conduction edge less the channel's. By our own rule, the glass's valence edge passes over one filled level for every 20 anions, which in oxides usually puts it 0.2 to 0.7 eV under the highest, and with nitrogen can put it further. Its conduction edge passes over up to as many empty levels that are spread over fewer than ten atoms.", "notes_on_the_results": {"why_null": "Most of this design's stacks have no gap, so charge can cross their interfaces and pin the line-up. The mean barriers are left null, as are those of each stack with no gap."}, "run_times": ["r²SCAN and HSE06 on the channel's crystal in our DFT code (8 atoms): 40 s on 16 vCPUs (AMD EPYC).", "melt, quench and vibrations of the glass with PET-MAD, 6 runs (125 atoms): 2,626 to 3,524 s each on 4 vCPUs (AMD EPYC).", "r²SCAN relaxation of the glass in our DFT code, 6 runs (125 atoms): 134 to 455 s each on 16 vCPUs (AMD EPYC, Intel Xeon).", "levels of the glass in our DFT code, once with HSE06 and twice with dielectric-dependent PBE0, 6 runs (125 atoms): 234 to 472 s each on 16 vCPUs (AMD EPYC, Intel Xeon).", "melt and quench of the insulator on the channel with PET-MAD, 10 runs (250 atoms): 728 to 2,242 s each on 16 vCPUs (AMD EPYC, Intel Xeon).", "r²SCAN relaxation of the stack in our DFT code, 10 runs (250 atoms): 148 to 385 s each on 16 vCPUs (AMD EPYC, Intel Xeon)."]}